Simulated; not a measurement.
{"pair": "Pd–Sb", "atomic_numbers": [46, 51], "series": ["Short-range repulsion between Pd and another atom", "Short-range repulsion between Sb and another atom"], "about": "The energy of two neutral atoms as they're pushed together, over that of the separate atoms in the same method. It sets how an ion scatters and slows in plasma etching, sputtering and implantation. Each value is that of the lowest electronic state found with the nuclei at rest. A real collision can be too fast to stay in that state, and can eject electrons, and in a solid the neighbours change the last few eV.", "method": "All-electron calculations in PySCF, spin-unrestricted, with scalar relativity (spin-free X2C), Gaussian nuclei, density fitting and no spin–orbit coupling. The basis is Dyall's uncontracted all-electron triple-zeta one, to which we added even-tempered diffuse functions, and d and f functions in its gaps. It has no counterpoise correction. Of the functionals, r²SCAN is the main one, and only ωB97M-V has a term for dispersion.", "search": "At each distance r²SCAN searched the spins and the numbers of filled σ, π, δ and φ orbitals, in the like double-zeta basis, with real orbitals and the symmetry C2v. It moved one electron at a time, tried the neighbouring distances' configurations and orbitals, and tried opposite spins on the two atoms. The other methods ranked up to twelve of its configurations within 2 eV of its lowest, in that basis. Its own lowest few and each of theirs were then run in the triple-zeta basis, where each method gives its lowest. They all start from r²SCAN's orbitals, so they can miss a state that it puts higher or lacks, as where Hartree–Fock would part the two spins further, or slide into another of the same symmetry. No solution's stability was tested, so one may be a saddle point, and too high. For each free atom, up to eight within 2 eV were run in every method. A d-block atom was also run from every high-spin filling of its s and d orbitals, and of their hybrids. Under about 100 eV, Hartree–Fock then made a like search of its own for the pair, and gives the lower of its two results. MP2 and CCSD(T) weren't run on that search's states.", "correlated_methods": "CCSD(T) is unrestricted MP2 in the triple-zeta basis, plus the difference between CCSD(T) and MP2 in the double-zeta one, without its highest empty orbitals. For the pair it's the lowest over the configurations that are lowest in r²SCAN, ωB97M-V or MP2. A run with an amplitude over 0.6 has broken down, and isn't counted, for the pair or for an atom. CCSD(T) also needs the same Hartree–Fock determinant in both bases. So under 100 eV it isn't given where a jump in the difference between their MP2 correlation energies suggests otherwise, as at about 0.2% of points. MP2 and CCSD(T) correlate the outer 31 of the 97 electrons, and are given only at distances where a gap still lies between those and the rest. In MP2 tests of four heavy pairs that freeze shallow shells, that raised the repulsion by up to 4% at 20 to 110 eV, and by up to 16% at a few eV.", "formulas": "ZBL, Kr–C and Molière aren't calculations of this pair. They're the general screened Coulomb formulas that simulators of sputtering and implantation use, with the last two on Firsov's screening length, as in SDTrimSP's manual (Mutzke et al., report IPP 2019-02).", "numerical_checks": "A sample of 89 pairs was searched again, about twice as widely. Atoms with open d shells are the hardest to search, and there is one such atom in 39 of those pairs, and two in 14. Of the sample's 1845 distances, the second search was over 0.05 eV lower at 5 (at worst by 0.08 eV, for Mg–La at 2.2 Å, or 4% of its energy of 2.11 eV), and the first at 4 (at worst by 0.12 eV, for Br–Zr at 2 Å, or 7.1% of its energy of -1.67 eV). At 24 test geometries of 12 pairs, a much finer grid, exact integrals on the same density, and dropping fewer nearly dependent functions each moved r²SCAN's repulsion by at most 0.004 eV, and at most 0.7%.", "lab_check": "This sort of pair hasn't been checked against measurements, which we have only for pairs of noble gases. Pairs of noble gases missed our check against 26 curves of 14 pairs, which were fitted to the scattering of fast beams between 1954 and 1974, and mostly come from one review (Leonas, Sov. Phys. Usp. 15, 266 (1973)). At the middles of those curves, from 0.4 to 78 eV, r²SCAN's closest approach is off by a mean 5.4% (the mark was 5%, the signed mean is +3.7% and the worst 13%), CCSD(T)'s by 5.4% and the ZBL formula's by 9.7%. In its changes between pairs, of a mean 0.61 Å, r²SCAN is off by 21% (the mark was a third), with the right sign in 219 of the 222 over 0.1 Å.", "free_atoms_in_r²SCAN": {"Pd": {"spin": 0, "highest_filled_level_eV": -4.03, "spin_in_other_methods": {"Hartree–Fock": 2}}, "Sb": {"spin": 3, "highest_filled_level_eV": -5.83}}, "energies_eV": [{"distance_Å": 0.35, "r²SCAN": 8911.9, "LDA": 8886.0, "PBE0": 8906.3, "ωB97M-V": 8912.1, "Hartree–Fock": 8927.0, "ZBL": 9107.0, "Kr–C": 8461.8, "Molière": 9529.3}, {"distance_Å": 0.4, "r²SCAN": 6154.8, "LDA": 6133.4, "PBE0": 6150.9, "ωB97M-V": 6155.6, "Hartree–Fock": 6169.2, "ZBL": 6286.7, "Kr–C": 5805.3, "Molière": 6835.9}, {"distance_Å": 0.45, "r²SCAN": 4451.4, "LDA": 4433.4, "PBE0": 4448.7, "ωB97M-V": 4452.7, "Hartree–Fock": 4466.5, "ZBL": 4462.1, "Kr–C": 4089.0, "Molière": 5009.7}, {"distance_Å": 0.5, "r²SCAN": 3315.5, "LDA": 3300.7, "PBE0": 3314.0, "ωB97M-V": 3317.6, "Hartree–Fock": 3330.3, "ZBL": 3239.3, "Kr–C": 2943.7, "Molière": 3729.4}, {"distance_Å": 0.6, "r²SCAN": 1889.2, "LDA": 1876.4, "PBE0": 1887.5, "ωB97M-V": 1890.6, "Hartree–Fock": 1902.9, "ZBL": 1799.1, "Kr–C": 1607.4, "Molière": 2136.7}, {"distance_Å": 0.7, "r²SCAN": 1084.8, "LDA": 1075.3, "PBE0": 1084.0, "ωB97M-V": 1086.7, "Hartree–Fock": 1095.3, "ZBL": 1053.2, "Kr–C": 925.6, "Molière": 1262.6}, {"distance_Å": 0.8, "r²SCAN": 651.4, "LDA": 644.5, "PBE0": 651.2, "ωB97M-V": 653.3, "Hartree–Fock": 660.8, "ZBL": 641.2, "Kr–C": 553.9, "Molière": 762.3}, {"distance_Å": 0.9, "r²SCAN": 408.9, "LDA": 403.8, "PBE0": 409.1, "ωB97M-V": 410.8, "Hartree–Fock": 416.7, "MP2": 409.9, "CCSD(T)": 411.2, "ZBL": 402.6, "Kr–C": 340.9, "Molière": 467.7}, {"distance_Å": 1.0, "r²SCAN": 263.5, "LDA": 259.4, "PBE0": 263.6, "ωB97M-V": 265.0, "Hartree–Fock": 269.3, "MP2": 264.4, "CCSD(T)": 265.2, "ZBL": 259.4, "Kr–C": 214.2, "Molière": 290.6}, {"distance_Å": 1.1, "r²SCAN": 171.5, "LDA": 167.9, "PBE0": 171.8, "ωB97M-V": 172.9, "Hartree–Fock": 177.2, "MP2": 172.0, "CCSD(T)": 173.0, "ZBL": 171.0, "Kr–C": 136.7, "Molière": 182.3}, {"distance_Å": 1.2, "r²SCAN": 110.2, "LDA": 107.4, "PBE0": 110.6, "ωB97M-V": 111.5, "Hartree–Fock": 115.1, "MP2": 110.3, "CCSD(T)": 111.3, "ZBL": 115.0, "Kr–C": 88.3, "Molière": 115.4}, {"distance_Å": 1.3, "r²SCAN": 69.64, "LDA": 67.4, "PBE0": 70.05, "ωB97M-V": 70.97, "Hartree–Fock": 73.48, "MP2": 69.55, "CCSD(T)": 70.34, "ZBL": 78.72, "Kr–C": 57.57, "Molière": 73.52}, {"distance_Å": 1.4, "r²SCAN": 43.68, "LDA": 41.84, "PBE0": 44.09, "ωB97M-V": 44.86, "Hartree–Fock": 46.92, "MP2": 43.5, "CCSD(T)": 44.17, "ZBL": 54.81, "Kr–C": 37.81, "Molière": 47.13}, {"distance_Å": 1.5, "r²SCAN": 27.02, "LDA": 25.43, "PBE0": 27.43, "ωB97M-V": 28.09, "Hartree–Fock": 29.91, "MP2": 26.82, "CCSD(T)": 27.42, "ZBL": 38.75, "Kr–C": 24.99, "Molière": 30.36}, {"distance_Å": 1.6, "r²SCAN": 16.27, "LDA": 14.62, "PBE0": 16.68, "ωB97M-V": 17.26, "Hartree–Fock": 18.97, "MP2": 15.94, "CCSD(T)": 16.6, "ZBL": 27.77, "Kr–C": 16.6, "Molière": 19.65}, {"distance_Å": 1.8, "r²SCAN": 4.654, "LDA": 3.237, "PBE0": 5.175, "ωB97M-V": 5.657, "Hartree–Fock": 7.312, "MP2": 4.397, "CCSD(T)": 4.922, "ZBL": 14.78, "Kr–C": 7.415, "Molière": 8.324}, {"distance_Å": 2.0, "r²SCAN": -0.025, "LDA": -1.242, "PBE0": 0.504, "ωB97M-V": 0.912, "Hartree–Fock": 2.469, "MP2": -0.103, "CCSD(T)": 0.267, "ZBL": 8.185, "Kr–C": 3.356, "Molière": 3.57}, {"distance_Å": 2.2, "r²SCAN": -1.635, "LDA": -2.71, "PBE0": -1.222, "ωB97M-V": -0.856, "Hartree–Fock": 0.538, "MP2": -1.395, "CCSD(T)": -1.208, "ZBL": 4.669, "Kr–C": 1.535, "Molière": 1.547}, {"distance_Å": 2.4, "r²SCAN": -2.096, "LDA": -2.878, "PBE0": -1.704, "ωB97M-V": -1.371, "Hartree–Fock": -0.173, "MP2": -1.72, "CCSD(T)": -1.647, "ZBL": 2.725, "Kr–C": 0.708, "Molière": 0.676}], "closest_approach": {"about": "The turning point of a head-on collision with that energy in the centre-of-mass frame, by interpolating each method's energies.", "values": [{"energy_eV": 1, "distance_Å": {"r²SCAN": 1.934, "LDA": 1.875, "PBE0": 1.966, "ωB97M-V": 1.994, "Hartree–Fock": 2.133, "MP2": 1.924, "CCSD(T)": 1.949, "ZBL": 2.789, "Kr–C": 2.31, "Molière": 2.305}, "formulas'_errors_in_%_of_r²SCAN's_distance": {"ZBL": 44.2, "Kr–C": 19.4, "Molière": 19.2}, "of_the_methods_but_Hartree–Fock": {"spread_in_%_of_r²SCAN's_distance": 6.1, "against_ZBL": "all stop the atoms closer together"}}, {"energy_eV": 3, "distance_Å": {"r²SCAN": 1.851, "LDA": 1.807, "PBE0": 1.871, "ωB97M-V": 1.888, "Hartree–Fock": 1.967, "MP2": 1.843, "CCSD(T)": 1.86, "ZBL": 2.364, "Kr–C": 2.029, "Molière": 2.041}, "formulas'_errors_in_%_of_r²SCAN's_distance": {"ZBL": 27.7, "Kr–C": 9.6, "Molière": 10.3}, "of_the_methods_but_Hartree–Fock": {"spread_in_%_of_r²SCAN's_distance": 4.4, "against_ZBL": "all stop the atoms closer together"}}, {"energy_eV": 10, "distance_Å": {"r²SCAN": 1.686, "LDA": 1.661, "PBE0": 1.694, "ωB97M-V": 1.703, "Hartree–Fock": 1.736, "MP2": 1.68, "CCSD(T)": 1.69, "ZBL": 1.931, "Kr–C": 1.725, "Molière": 1.757}, "formulas'_errors_in_%_of_r²SCAN's_distance": {"ZBL": 14.6, "Kr–C": 2.4, "Molière": 4.2}, "of_the_methods_but_Hartree–Fock": {"spread_in_%_of_r²SCAN's_distance": 2.5, "against_ZBL": "all stop the atoms closer together"}}, {"energy_eV": 30, "distance_Å": {"r²SCAN": 1.479, "LDA": 1.468, "PBE0": 1.481, "ωB97M-V": 1.486, "Hartree–Fock": 1.499, "MP2": 1.477, "CCSD(T)": 1.481, "ZBL": 1.576, "Kr–C": 1.456, "Molière": 1.503}, "formulas'_errors_in_%_of_r²SCAN's_distance": {"ZBL": 6.6, "Kr–C": -1.5, "Molière": 1.6}, "of_the_methods_but_Hartree–Fock": {"spread_in_%_of_r²SCAN's_distance": 1.3, "against_ZBL": "all stop the atoms closer together"}}, {"energy_eV": 100, "distance_Å": {"r²SCAN": 1.222, "LDA": 1.216, "PBE0": 1.222, "ωB97M-V": 1.224, "Hartree–Fock": 1.232, "MP2": 1.222, "CCSD(T)": 1.224, "ZBL": 1.236, "Kr–C": 1.171, "Molière": 1.232}, "formulas'_errors_in_%_of_r²SCAN's_distance": {"ZBL": 1.2, "Kr–C": -4.1, "Molière": 0.8}, "of_the_methods_but_Hartree–Fock": {"spread_in_%_of_r²SCAN's_distance": 0.7, "against_ZBL": "all stop the atoms closer together"}}, {"energy_eV": 300, "distance_Å": {"r²SCAN": 0.97, "LDA": 0.967, "PBE0": 0.97, "ωB97M-V": 0.971, "Hartree–Fock": 0.975, "MP2": 0.971, "CCSD(T)": 0.972, "ZBL": 0.966, "Kr–C": 0.927, "Molière": 0.993}, "formulas'_errors_in_%_of_r²SCAN's_distance": {"ZBL": -0.4, "Kr–C": -4.4, "Molière": 2.4}, "of_the_methods_but_Hartree–Fock": {"spread_in_%_of_r²SCAN's_distance": 0.5, "against_ZBL": "all stop the atoms farther apart"}}, {"energy_eV": 1000, "distance_Å": {"r²SCAN": 0.715, "LDA": 0.714, "PBE0": 0.715, "ωB97M-V": 0.716, "Hartree–Fock": 0.717, "ZBL": 0.71, "Kr–C": 0.685, "Molière": 0.746}, "formulas'_errors_in_%_of_r²SCAN's_distance": {"ZBL": -0.7, "Kr–C": -4.2, "Molière": 4.2}, "of_the_methods_but_Hartree–Fock": {"spread_in_%_of_r²SCAN's_distance": 0.3, "against_ZBL": "all stop the atoms farther apart"}}, {"energy_eV": 3000, "distance_Å": {"r²SCAN": 0.517, "LDA": 0.516, "PBE0": 0.517, "ωB97M-V": 0.517, "Hartree–Fock": 0.518, "ZBL": 0.512, "Kr–C": 0.497, "Molière": 0.538}, "formulas'_errors_in_%_of_r²SCAN's_distance": {"ZBL": -0.9, "Kr–C": -3.9, "Molière": 4.1}, "of_the_methods_but_Hartree–Fock": {"spread_in_%_of_r²SCAN's_distance": 0.2, "against_ZBL": "all stop the atoms farther apart"}}]}, "momentum_transfer_cross_section": {"about": "The classical scattering integral of 1 − cos θ over the impact area, at that energy in the centre-of-mass frame, by our own quadrature. A calculated curve counts only where it's positive, so the pair's attraction is left out. The nuclear stopping is the energy that the moving atom loses to one at rest, integrated over the impact area, and so is that area times half its loss in a head-on collision. It's for the elements' mean masses, and leaves out electronic stopping.", "values": [{"energy_eV": 100, "area_Å²": {"r²SCAN": 5.32, "LDA": 5.27, "PBE0": 5.32, "ωB97M-V": 5.34, "Hartree–Fock": 5.39, "MP2": 5.31, "CCSD(T)": 5.33, "ZBL": 5.55, "Kr–C": 4.92, "Molière": 5.36}, "formulas'_errors_in_%_of_r²SCAN's_area": {"ZBL": 4.3, "Kr–C": -7.5, "Molière": 0.9}, "nuclear_stopping": {"Pd on Sb": {"energy_in_the_laboratory_eV": 187, "eV_Å²": {"r²SCAN": 496.0, "ZBL": 517.0}}, "Sb on Pd": {"energy_in_the_laboratory_eV": 214, "eV_Å²": {"r²SCAN": 567.0, "ZBL": 592.0}}}}, {"energy_eV": 300, "area_Å²": {"r²SCAN": 3.5, "LDA": 3.48, "PBE0": 3.5, "ωB97M-V": 3.51, "Hartree–Fock": 3.53, "MP2": 3.51, "CCSD(T)": 3.51, "ZBL": 3.46, "Kr–C": 3.17, "Molière": 3.58}, "formulas'_errors_in_%_of_r²SCAN's_area": {"ZBL": -1.2, "Kr–C": -9.5, "Molière": 2.3}, "nuclear_stopping": {"Pd on Sb": {"energy_in_the_laboratory_eV": 562, "eV_Å²": {"r²SCAN": 979.0, "ZBL": 967.0}}, "Sb on Pd": {"energy_in_the_laboratory_eV": 643, "eV_Å²": {"r²SCAN": 1120.0, "ZBL": 1110.0}}}}, {"energy_eV": 1000, "area_Å²": {"r²SCAN": 1.96, "LDA": 1.95, "PBE0": 1.96, "ωB97M-V": 1.96, "Hartree–Fock": 1.97, "ZBL": 1.93, "Kr–C": 1.79, "Molière": 2.11}, "formulas'_errors_in_%_of_r²SCAN's_area": {"ZBL": -1.6, "Kr–C": -8.5, "Molière": 7.5}, "nuclear_stopping": {"Pd on Sb": {"energy_in_the_laboratory_eV": 1874, "eV_Å²": {"r²SCAN": 1830.0, "ZBL": 1800.0}}, "Sb on Pd": {"energy_in_the_laboratory_eV": 2144, "eV_Å²": {"r²SCAN": 2090.0, "ZBL": 2060.0}}}}, {"energy_eV": 3000, "area_Å²": {"r²SCAN": 1.07, "LDA": 1.07, "PBE0": 1.07, "ωB97M-V": 1.07, "Hartree–Fock": 1.08, "ZBL": 1.04, "Kr–C": 0.98, "Molière": 1.16}, "formulas'_errors_in_%_of_r²SCAN's_area": {"ZBL": -2.6, "Kr–C": -8.7, "Molière": 8.3}, "nuclear_stopping": {"Pd on Sb": {"energy_in_the_laboratory_eV": 5622, "eV_Å²": {"r²SCAN": 3000.0, "ZBL": 2920.0}}, "Sb on Pd": {"energy_in_the_laboratory_eV": 6432, "eV_Å²": {"r²SCAN": 3430.0, "ZBL": 3340.0}}}}]}, "electronic_states": {"about": "In r²SCAN. The screening is the energy as a share of the bare nuclei's repulsion. The spin is the excess of electrons with one spin over those with the other, or 2S. Where S² is well over S(S + 1), the determinant mixes several spin states, and its spin needn't be the true ground state's. Other methods' spins are given where their lowest configuration's differs. A dipole is positive if the second atom's end is. The next configuration's energy is over the lowest's, and is given only where one that was run lies within 1 eV. It has to differ in its numbers of σ, π, δ or φ electrons, or of doubly filled orbitals.", "values": [{"distance_Å": 0.35, "screening": 0.0923, "electrons": "36 σ, 38 π, 19 δ, 4 φ", "spin": 3, "S²": 3.77, "highest_filled_level_eV": -3.18, "dipole_D": -1.99, "spin_in_other_methods": {"Hartree–Fock": 5}, "next_configuration_eV": 0.35, "starts_tried": 16}, {"distance_Å": 0.4, "screening": 0.0729, "electrons": "36 σ, 38 π, 19 δ, 4 φ", "spin": 3, "S²": 3.76, "highest_filled_level_eV": -4.83, "dipole_D": -2.38, "next_configuration_eV": 0.34, "starts_tried": 19}, {"distance_Å": 0.45, "screening": 0.0593, "electrons": "36 σ, 37 π, 20 δ, 4 φ", "S²": 0.77, "highest_filled_level_eV": -4.18, "dipole_D": -2.39, "spin_in_other_methods": {"Hartree–Fock": 3}, "next_configuration_eV": 0.92, "starts_tried": 19}, {"distance_Å": 0.5, "screening": 0.0491, "electrons": "36 σ, 39 π, 20 δ, 2 φ", "S²": 1.75, "highest_filled_level_eV": -5.31, "dipole_D": -3.13, "spin_in_other_methods": {"LDA": 3, "PBE0": 3, "ωB97M-V": 3}, "next_configuration_eV": 0.21, "starts_tried": 22}, {"distance_Å": 0.6, "screening": 0.0336, "electrons": "38 σ, 40 π, 19 δ", "S²": 0.76, "highest_filled_level_eV": -4.63, "dipole_D": 1.91, "starts_tried": 22}, {"distance_Å": 0.7, "screening": 0.0225, "electrons": "38 σ, 43 π, 16 δ", "S²": 1.02, "highest_filled_level_eV": -3.2, "dipole_D": 1.31, "next_configuration_eV": 0.58, "starts_tried": 19}, {"distance_Å": 0.8, "screening": 0.0154, "electrons": "38 σ, 43 π, 16 δ", "S²": 0.75, "highest_filled_level_eV": -5.13, "dipole_D": 1.91, "next_configuration_eV": 0.89, "starts_tried": 9}, {"distance_Å": 0.9, "screening": 0.0109, "electrons": "37 σ, 44 π, 16 δ", "S²": 0.76, "highest_filled_level_eV": -6.05, "dipole_D": 0.94, "starts_tried": 7}, {"screening": 0.0078, "electrons": "37 σ, 44 π, 16 δ", "S²": 0.76, "highest_filled_level_eV": -6.17, "dipole_D": 0.34, "next_configuration_eV": 0.82, "starts_tried": 7}, {"distance_Å": 1.1, "screening": 0.00558, "electrons": "38 σ, 43 π, 16 δ", "S²": 0.76, "highest_filled_level_eV": -5.26, "dipole_D": 0.48, "next_configuration_eV": 0.71, "starts_tried": 12}, {"distance_Å": 1.2, "screening": 0.00392, "electrons": "39 σ, 42 π, 16 δ", "spin": 3, "S²": 3.76, "highest_filled_level_eV": -4.54, "dipole_D": 1.36, "next_configuration_eV": 0.08, "starts_tried": 14}, {"distance_Å": 1.3, "screening": 0.00268, "electrons": "39 σ, 42 π, 16 δ", "spin": 3, "S²": 3.76, "highest_filled_level_eV": -5.0, "dipole_D": 0.88, "next_configuration_eV": 0.86, "starts_tried": 12}, {"distance_Å": 1.4, "screening": 0.00181, "electrons": "39 σ, 42 π, 16 δ", "spin": 3, "S²": 3.76, "highest_filled_level_eV": -5.08, "dipole_D": 0.32, "next_configuration_eV": 0.83, "starts_tried": 12}, {"distance_Å": 1.5, "screening": 0.0012, "electrons": "39 σ, 42 π, 16 δ", "spin": 3, "S²": 3.76, "highest_filled_level_eV": -4.91, "dipole_D": -0.16, "next_configuration_eV": 0.36, "starts_tried": 16}, {"distance_Å": 1.6, "screening": 0.000771, "electrons": "39 σ, 42 π, 16 δ", "spin": 3, "S²": 3.76, "highest_filled_level_eV": -4.81, "dipole_D": -0.53, "next_configuration_eV": 0.08, "starts_tried": 17}, {"distance_Å": 1.8, "screening": 0.000248, "electrons": "40 σ, 41 π, 16 δ", "S²": 0.76, "highest_filled_level_eV": -4.65, "dipole_D": -0.49, "spin_in_other_methods": {"Hartree–Fock": 3}, "next_configuration_eV": 0.16, "starts_tried": 16}, {"distance_Å": 2.0, "screening": -1.47e-06, "electrons": "40 σ, 41 π, 16 δ", "S²": 0.76, "highest_filled_level_eV": -4.71, "dipole_D": -0.61, "spin_in_other_methods": {"Hartree–Fock": 3}, "next_configuration_eV": 0.14, "starts_tried": 16}, {"distance_Å": 2.2, "screening": -0.000107, "electrons": "39 σ, 42 π, 16 δ", "spin": 3, "S²": 3.76, "highest_filled_level_eV": -4.84, "dipole_D": -1.64, "next_configuration_eV": 0.0, "starts_tried": 17}, {"distance_Å": 2.4, "screening": -0.000149, "electrons": "39 σ, 42 π, 16 δ", "spin": 3, "S²": 3.76, "highest_filled_level_eV": -4.93, "dipole_D": -1.7, "next_configuration_eV": 0.19, "starts_tried": 16}]}, "convergence_with_the_basis": [{"distance_Å": 0.5, "r²SCAN_eV": {"double_zeta": 3347.8, "triple_zeta": 3315.5, "quadruple_zeta": 3295.8}, "triple_over_quadruple_in_%": 0.6}, {"distance_Å": 1.0, "r²SCAN_eV": {"double_zeta": 268.4, "triple_zeta": 263.5, "quadruple_zeta": 262.3}, "triple_over_quadruple_in_%": 0.5}, {"distance_Å": 1.5, "r²SCAN_eV": {"double_zeta": 27.54, "triple_zeta": 27.02, "quadruple_zeta": 26.9}, "triple_over_quadruple_in_%": 0.4}, {"distance_Å": 1.8, "r²SCAN_eV": {"double_zeta": 4.897, "triple_zeta": 4.654, "quadruple_zeta": 4.592}, "triple_over_quadruple_in_%": 1.4}], "against_VASP": {"about": "How close VASP's PAW files can come. These are other runs than those above: r²SCAN without spin and with Fermi smearing of 0.3 eV, for the pair and its atoms, so that both codes treat spin and occupations alike. The values are free energies. VASP had its PBE-made files, a cubic box of 11 Å and the stated cutoff. Its error is against PySCF with all electrons, and includes those of its frozen cores, its overlapping spheres, its cutoff and its box, and that of PySCF's basis. The box's reached 3.5% in tests with Cs, at 3 eV. VASP's error is given as a percentage only where the all-electron repulsion is over 3 eV. A null is a run that didn't converge or finish, as VASP's may not where its spheres overlap far.", "values": [{"distance_Å": 1.0, "all_electrons_eV": 262.9, "VASP_eV": {"Pd and Sb at 400 eV": 54.17, "Pd_pv and Sb at 400 eV": 78.18, "Pd_sv_GW and Sb_sv_GW at 900 eV": 276.8}, "error_in_%": {"Pd and Sb at 400 eV": -79.4, "Pd_pv and Sb at 400 eV": -70.3, "Pd_sv_GW and Sb_sv_GW at 900 eV": 5.3}}, {"distance_Å": 1.1, "all_electrons_eV": 170.7, "VASP_eV": {"Pd and Sb at 400 eV": 42.11, "Pd_pv and Sb at 400 eV": 59.9, "Pd_sv_GW and Sb_sv_GW at 900 eV": 171.4}, "error_in_%": {"Pd and Sb at 400 eV": -75.3, "Pd_pv and Sb at 400 eV": -64.9, "Pd_sv_GW and Sb_sv_GW at 900 eV": 0.4}}, {"distance_Å": 1.2, "all_electrons_eV": 109.4, "VASP_eV": {"Pd and Sb at 400 eV": 34.17, "Pd_pv and Sb at 400 eV": 47.73, "Pd_sv_GW and Sb_sv_GW at 900 eV": 109.1}, "error_in_%": {"Pd and Sb at 400 eV": -68.8, "Pd_pv and Sb at 400 eV": -56.4, "Pd_sv_GW and Sb_sv_GW at 900 eV": -0.3}}, {"distance_Å": 1.3, "all_electrons_eV": 69.26, "VASP_eV": {"Pd and Sb at 400 eV": 27.97, "Pd_pv and Sb at 400 eV": 38.0, "Pd_sv_GW and Sb_sv_GW at 900 eV": 69.81}, "error_in_%": {"Pd and Sb at 400 eV": -59.6, "Pd_pv and Sb at 400 eV": -45.1, "Pd_sv_GW and Sb_sv_GW at 900 eV": 0.8}}, {"distance_Å": 1.4, "all_electrons_eV": 43.27, "VASP_eV": {"Pd and Sb at 400 eV": 22.21, "Pd_pv and Sb at 400 eV": 29.1, "Pd_sv_GW and Sb_sv_GW at 900 eV": 43.84}, "error_in_%": {"Pd and Sb at 400 eV": -48.7, "Pd_pv and Sb at 400 eV": -32.7, "Pd_sv_GW and Sb_sv_GW at 900 eV": 1.3}}, {"distance_Å": 1.5, "all_electrons_eV": 26.4, "VASP_eV": {"Pd and Sb at 400 eV": 16.45, "Pd_pv and Sb at 400 eV": 20.75, "Pd_sv_GW and Sb_sv_GW at 900 eV": 26.63}, "error_in_%": {"Pd and Sb at 400 eV": -37.7, "Pd_pv and Sb at 400 eV": -21.4, "Pd_sv_GW and Sb_sv_GW at 900 eV": 0.9}}, {"distance_Å": 1.6, "all_electrons_eV": 15.44, "VASP_eV": {"Pd and Sb at 400 eV": 10.99, "Pd_pv and Sb at 400 eV": 13.43, "Pd_sv_GW and Sb_sv_GW at 900 eV": 15.47}, "error_in_%": {"Pd and Sb at 400 eV": -28.9, "Pd_pv and Sb at 400 eV": -13.0, "Pd_sv_GW and Sb_sv_GW at 900 eV": 0.2}}, {"distance_Å": 1.8, "all_electrons_eV": 3.784, "VASP_eV": {"Pd and Sb at 400 eV": 2.882, "Pd_pv and Sb at 400 eV": 3.516, "Pd_sv_GW and Sb_sv_GW at 900 eV": 3.734}, "error_in_%": {"Pd and Sb at 400 eV": -23.8, "Pd_pv and Sb at 400 eV": -7.1, "Pd_sv_GW and Sb_sv_GW at 900 eV": -1.3}}, {"distance_Å": 2.0, "all_electrons_eV": -0.906, "VASP_eV": {"Pd and Sb at 400 eV": -1.16, "Pd_pv and Sb at 400 eV": -1.019, "Pd_sv_GW and Sb_sv_GW at 900 eV": -0.942}}, {"distance_Å": 2.2, "all_electrons_eV": -2.55, "VASP_eV": {"Pd and Sb at 400 eV": -2.661, "Pd_pv and Sb at 400 eV": -2.611, "Pd_sv_GW and Sb_sv_GW at 900 eV": -2.572}}, {"distance_Å": 2.4, "all_electrons_eV": -2.878, "VASP_eV": {"Pd and Sb at 400 eV": -2.944, "Pd_pv and Sb at 400 eV": -2.911, "Pd_sv_GW and Sb_sv_GW at 900 eV": -2.89}}]}, "run_times": ["a free atom's levels in PySCF, in r²SCAN and then Hartree–Fock, to choose its frozen core, 2 runs (1 atoms): 4 to 17 s each on 16 vCPUs (AMD EPYC).", "all-electron runs of a free atom in PySCF: a search of its configurations in r²SCAN, and then LDA, PBE0, ωB97M-V, Hartree–Fock, MP2 and CCSD(T), 2 runs (1 atoms): 75 to 137 s each on 16 vCPUs (AMD EPYC).", "all-electron runs of the pair at each distance in PySCF: a search of its configurations in r²SCAN, and then LDA, PBE0, ωB97M-V, Hartree–Fock, MP2 and CCSD(T) (2 atoms): 4,313 s on 32 vCPUs (Intel Xeon).", "a search of the pair's configurations, in all-electron Hartree–Fock in PySCF (2 atoms): 1,944 s on 16 vCPUs (AMD EPYC).", "all-electron runs of a free atom in PySCF, from each high-spin filling of its s and d orbitals: r²SCAN, LDA, PBE0, ωB97M-V, Hartree–Fock, MP2 and CCSD(T) (1 atoms): 77 s on 16 vCPUs (AMD EPYC).", "all-electron r²SCAN single points without spin in PySCF, of the pair and its atoms (2 atoms): 212 s on 16 vCPUs (AMD EPYC)."]}